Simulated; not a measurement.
{"formula": "LiYI4", "space_group": "C2/m", "property": "refractive index and optical absorption", "method": {"name": "r²SCAN+rVV10 by independent particles, moved to HSE06's gap, without excitons, local fields, phonons or spin–orbit coupling", "program": "dft", "known_error": "In our tests on 54 crystals with direct gaps over 1.2 eV, it missed the refractive index measured below the gap by 3% on average, while Abbe numbers were about a quarter too high, and absorption near the edge was often only half the measured."}, "notes": ["Local fields would lower the index and the absorption most for light polarised perpendicular to its layers. In our tests on four layered semiconductors, that index less the one within the layers was 0.2 to 0.6 too high, so a large birefringence may be half the real one, and a small one many times too small or of the wrong sign. If p, d or f levels of I form a band edge, spin–orbit coupling mixes them, which can brighten a weak or forbidden transition, though not one that parity forbids, and can shrink the spread between polarisations.", "The onsets share the error of HSE06's gap. In our tests on 150 semiconductors to which it gave 1 to 4 eV, HSE06 missed the measured gap by 0.3 eV on average, and was up to about 1 eV too narrow in ionic ones.", "The remaining notes are on the crystal's structure and ground state.", "The gap of a halide in r²SCAN+rVV10 is typically 25 to 35% too narrow, by our tests.", "With spin–orbit coupling a gap in r²SCAN+rVV10 is usually too narrow, so it needn't be nearer the real one than the gap without."], "caution": "Some of these results are doubtful; see the notes after them.", "structure": {"cell": {"a": 15.678, "b": 4.31, "c": 7.385, "beta": 117.92}, "sites": [["Li", "2a", 0, 0, 0], ["Y", "2d", 0, 0.5, 0.5], ["I", "4i", 0.1293, 0, 0.4643], ["I", "4i", 0.3802, 0, 0.0466]], "relaxed_in": "r²SCAN+rVV10", "starting_structure": "a calculated one from the Alexandria database"}, "values": {"refractive_index_at_long_wavelengths": 2.07, "electronic_permittivity": 4.28, "refractive_index_at_589_nm": 2.15, "refractive_index_at_589_nm_by_polarisation": {"along a": 2.11, "along b": 2.15, "perpendicular to the ab plane": 2.2}, "birefringence_at_long_wavelengths": 0.071, "birefringence_at_589_nm": 0.09, "abbe_number": 17, "onset_of_direct_absorption_at_1_per_μm_eV": 3.93, "onset_above_band_gap_eV": 0.89, "onset_of_direct_absorption_at_10_per_μm_eV": 4.18, "direct_absorption_at_589_nm_per_μm": 0, "efficiency_of_an_ideal_solar_cell_0.5_μm_thick_by_direct_absorption_percent": 1.4}, "ground_state": {"method": "r²SCAN+rVV10", "program": "dft", "energy_above_hull_meV_per_atom": 10, "magnetic_order": "none"}, "notes_on_the_results": {"notes": ["Every transition is moved up by 0.59 eV, which makes the least direct gap 3.08 eV, as in HSE06. The band gap in HSE06 is 3.05 eV, and without phonons nothing is absorbed between the two.", "The transition across r²SCAN+rVV10's least direct gap, at Γ, is weak: its Kane energy 2|p|²/m is 0.04 eV, as a mean over polarisations. The first transition at that point whose mean Kane energy is 1 eV or more lies 1.10 eV higher.", "Direct absorption that is under 1 per μm, but can still matter in a thick piece, begins at the least direct gap of 3.08 eV.", "Some polarisation reaches 1 per μm at 3.21 eV, but from 3.66 to 3.84 eV none does, and only at 4.16 eV do they all. The first polarisation lies along b and the last along b, 0° apart. In between, the strongest absorption falls back to 0.81 per μm, at 3.71 eV.", "Up to 10 eV, the mean ε₂, smoothed by 0.1 eV, has peaks of 5.5 at 4.7 eV, 6.8 at 7.6 eV and 6.5 at 8.6 eV.", "Sunlight (AM1.5G) offers 1.6 mA/cm² above the band gap of 3.05 eV, of which a film 500 nm thick on a mirror, with no reflection at its front, absorbs 0.5. With only the radiative loss of a perfect absorber with that gap, a film's efficiency would be 1.4%.", "Spin–orbit coupling, which is left out, narrows the least direct gap by 0.32 eV, and may move the onsets by as much. A solar cell's efficiency could be far from this one.", "A weaker band lies below the main absorption, and the onset at 1 per μm may be either's."]}, "run_times": {"this_property": ["HSE06 single point with band energies (6 atoms, 48 k-points, bands at 6 k-points): 22 s on 16 vCPUs (Intel Xeon).", "r²SCAN+rVV10 single point with independent-particle optics (6 atoms, 80 k-points, 84 bands, k·p interpolation between the k-points): 53 s on 4 vCPUs (Intel Xeon).", "r²SCAN+rVV10 single point with independent-particle optics (6 atoms, 80 k-points, 1 k-point for the optics, 19 empty bands): 30 s on 4 vCPUs (Intel Xeon).", "Together these used 11 vCPU-minutes."]}}